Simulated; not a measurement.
{"formula": "Ag2IrF6", "space_group": "C2/m", "property": "magnetic ground state among collinear orders", "method": {"name": "r²SCAN", "program": "The DFT code, and the DFT code for spin–orbit coupling, in r²SCAN's locally collinear form", "known_error": "On insulators without a U in our tests, it told rightly whether a magnet has a net moment or is an antiferromagnet in 124 of 135, missed measured ordered moments by 0.4 μB on average, and gave an order to 9 of 22 that really have none. Its competing phases and elements may have used one too. Put on one zero, their energies agreed within 0.13 meV per atom in nine of ten, but about one magnetic run in fifty ended in another state."}, "notes": ["The moments are spins alone, and a site's is that within a sphere whose radius is about 0.4 of its atom's shortest bond. That holds only a third to three quarters of a 4d or 5d ion's spin.", "A label such as F1 counts that element's sites, in the structure's order.", "The values with spin–orbit coupling rest on a further run, with no atom moved and the spins started along c. All the others leave it out.", "The magnetic orders were compared without spin–orbit coupling, which is strong on Ir, and can change which is lowest."], "caution": "Some of these results are doubtful; see the notes after them.", "structure": {"cell": {"a": 5.83, "b": 9.37, "c": 4.873, "beta": 94.4}, "sites": [["Ag", "4g", 0, 0.3484, 0], ["Ir", "2c", 0, 0, 0.5], ["F", "4i", 0.2748, 0, 0.3023], ["F", "8j", 0.1413, 0.1484, 0.742]], "relaxed_in": "r²SCAN", "starting_structure": "a calculated one, made by putting other elements into a structure from the Materials Project or the Crystallography Open Database and relaxing it with the learned potential PET-OMat"}, "values": {"magnetic_order": "ferromagnetic", "kind_of_order_is_decided_in_this_method": false, "net_moment_μB_per_formula_unit": 1.0, "magnetisation_T": 0.088, "site_moments_μB": {"Ir": 0.49, "F1": 0.06}, "with_spin_orbit": {"sizes_of_spin_moments_μB": {"Ir": 0.08}, "net_spin_moment_μB_per_formula_unit": 0.18}, "without_it_on_the_same_k_points": {"sizes_of_spin_moments_μB": {"Ir": 0.5}, "net_spin_moment_μB_per_formula_unit": 1.0}, "list_of_orders": [{"order": "parallel spins", "energy_meV_per_magnetic_atom": 0}, {"order": "spins opposed in all of the Ir–Ir pairs at 5.03 Å and none at 5.55 Å", "energy_meV_per_magnetic_atom": 0.2}, {"order": "spins opposed in all of the Ir–Ir pairs at 5.03 Å and 2/3 at 5.55 Å", "energy_meV_per_magnetic_atom": 9.9}, {"order": "spins opposed in all of the Ir–Ir pairs at 5.03 Å and 1/3 at 5.55 Å", "energy_meV_per_magnetic_atom": 10.2}]}, "ground_state": {"method": "r²SCAN", "program": "The DFT code, and the DFT code for spin–orbit coupling, in r²SCAN's locally collinear form", "energy_above_hull_meV_per_atom": 0}, "notes_on_the_results": {"notes": ["By their coarse meshes of k-points, the list's energies can be several meV off.", "The crystal's relaxation began in space group P-31m with 9 atoms in the primitive cell, and didn't keep that symmetry.", "The magnetic order is undecided, since the lowest states are too close to rank with confidence. One of them has opposed spins and no net moment, and the values are for another.", "This is the lowest state found from seven collinear starts. The list's distances and energies, per Ir, are from rougher runs with fewer k-points, on the structure to which parallel spins first relaxed. With the two compared states relaxed and with the full k-points, the best other state (spins opposed in none of the pairs at 5.03 Å and 2/3 at 5.55 Å) lies 0.7 meV per Ir higher. The gap depends on the order: in r²SCAN and on the same k-points, another state, with opposed spins and no net moment, has a gap that is 0.10 eV wider. The list leaves out further states, from +10.3 up.", "Parallel spins gain 18.4 meV per Ir by a distortion that changes the crystal's symmetry, to which an opposed order led, and the comparison allows for that.", "Without a U, the gap in r²SCAN of a compound with moments on an open d shell can be several times too narrow.", "The two runs' gaps are 0.58 eV with the coupling and 0.20 eV without it, and the gap that is given adds that change to the ground state's own. The spins' common axis was held where it started, and another may be lower in energy.", "With spin–orbit coupling, Ir's spin density can point many ways within each atom, and r²SCAN has no unique form for that. The run with it takes the locally collinear form, which follows the spin's direction at each point. The gap and Ir's spin can depend strongly on that choice, and on the code. The projected form, which is the DFT code's default and takes only the spin along one axis, tends to give narrower gaps, and the multicollinear form wider ones. None is known to be the most accurate.", "The integral of the spin density's size, whatever its direction, is 1.06 μB per formula unit with the coupling and 1.08 without it."]}}